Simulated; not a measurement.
{"formula": "Zr3TiSn2", "space_group": "Ibam", "property": "altermagnetism and spin splitting", "method": {"name": "r²SCAN", "program": "dft", "known_error": "Its classing of a given order agreed with a second analysis for all 137 antiferromagnets in our tests, so it is as sure as the calculated order and structure."}, "notes": ["The values leave out spin–orbit coupling.", "The remaining notes are on the crystal's structure and ground state.", "r²SCAN can give a metal moments that are too large, or that the real one lacks, and can choose the wrong order."], "values": {"is_altermagnet": false, "largest_spin_moment_within_a_sphere_μB": 1.01}, "structure": {"cell": {"a": 5.78, "b": 15.899, "c": 5.771}, "sites": [["Zr", "4a", 0, 0, 0.25], ["Zr", "8j", 0.2429, 0.1791, 0], ["Ti", "4b", 0.5, 0, 0.25], ["Sn", "8j", 0.2393, 0.3651, 0]], "relaxed_in": "r²SCAN", "starting_structure": "a calculated one from the Alexandria database"}, "ground_state": {"method": "r²SCAN", "program": "dft", "energy_above_hull_meV_per_atom": 34, "magnetic_order": "antiferromagnetic"}, "notes_on_the_results": {"notes": ["In the calculated order, spins are parallel out to 2.89 Å, and opposed in half of the Ti–Ti pairs at 5.78 Å and in all at 6.46 Å. The real crystal's pattern can be another.", "It isn't an altermagnet, since a translation takes one spin's atoms to the other's, which makes the two spins' bands the same at every k-point. None of the orders that were searched is one.", "The remaining notes are on the crystal's structure and ground state.", "The crystal's relaxation began in space group C2/c with 12 atoms in the primitive cell, and ended within 0.03 Å of the higher symmetry of space group Ibam."]}}